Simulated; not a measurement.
{"material": "amorphous Fe₇₄P₂₁Ga₅", "nominal_atomic_percent": {"Fe": 74.0, "Ga": 5.0, "P": 21.0}, "how_its_cells_were_made": "The learned potential PET-OMat-S 1.0 cooled 4 melts of about 100 atoms (starting temperature 1500 to 1600 K) at 16 to 18 K/ps, with its pressure corrected to DFT's, to 45% of their starting temperature, and then to 300 K in a few ps. VASP, in r²SCAN at one k-point, with collinear spin from a ferromagnetic start, then relaxed each glass's atoms and volume at 0 K. So fast a quench leaves more disorder than a real glass has, and the composition may really crystallise or unmix.", "cell": "Number 4 of 4. One cell's values scatter about the glass's.", "atoms_in_the_cell": {"Fe": 74, "Ga": 5, "P": 21}, "structure": {"method": "A learned potential's quench, relaxed in r²SCAN by VASP.", "cubic_cell_side_angstrom": 10.614, "positions_angstrom": {"Fe": [[9.31, 4.51, 5.47], [10.03, 9.34, 9.62], [8.11, 6.45, 7.24], [3.36, 9.8, 0.25], [5.7, 1.71, 1.4], [1.85, 8.06, 9.58], [0.81, 10.15, 5.06], [1.51, 0.25, 9.65], [4.73, 5.25, 10.0], [1.37, 5.57, 9.08], [8.07, 9.69, 2.72], [5.32, 3.27, 8.06], [8.13, 4.45, 3.14], [2.62, 7.95, 1.74], [1.49, 7.08, 4.03], [3.12, 8.83, 5.8], [1.13, 5.2, 6.69], [1.92, 3.4, 2.08], [3.17, 5.85, 5.43], [7.85, 2.31, 4.84], [7.62, 8.21, 4.91], [0.13, 4.18, 10.58], [5.5, 2.05, 5.77], [1.66, 0.94, 6.87], [10.46, 7.27, 8.09], [9.44, 9.17, 6.81], [2.79, 3.74, 10.14], [3.15, 7.04, 7.77], [2.93, 2.89, 6.29], [3.39, 1.71, 8.86], [9.9, 0.12, 1.13], [7.0, 9.02, 6.99], [8.67, 5.74, 0.95], [3.42, 9.72, 8.4], [7.07, 2.07, 9.96], [1.25, 1.96, 4.27], [6.97, 6.93, 2.53], [7.65, 10.36, 0.11], [7.7, 2.56, 7.52], [3.52, 3.58, 4.1], [6.72, 6.8, 10.33], [5.42, 5.36, 3.81], [5.71, 8.79, 1.19], [6.01, 9.12, 9.27], [6.98, 4.39, 6.09], [4.8, 6.41, 1.58], [9.78, 0.66, 3.59], [4.25, 3.96, 1.74], [1.07, 2.85, 8.52], [5.3, 9.93, 5.49], [9.38, 7.0, 3.21], [4.17, 7.69, 3.67], [9.55, 1.97, 9.65], [1.12, 4.51, 4.35], [1.6, 0.53, 2.26], [2.44, 5.76, 0.68], [9.69, 4.23, 7.82], [5.55, 7.04, 5.62], [5.82, 0.71, 8.06], [3.26, 0.7, 4.62], [6.05, 3.09, 3.48], [8.19, 0.2, 8.38], [4.19, 10.19, 2.67], [10.26, 2.55, 1.84], [1.2, 9.27, 7.51], [9.65, 1.48, 6.29], [0.27, 8.91, 2.72], [0.14, 7.02, 0.28], [7.38, 4.55, 9.13], [6.22, 0.63, 3.63], [6.54, 4.57, 1.24], [3.39, 1.55, 0.69], [3.29, 4.6, 7.9], [9.91, 6.91, 5.61]], "Ga": [[0.28, 5.39, 2.16], [4.17, 7.57, 10.12], [7.96, 1.56, 2.13], [8.67, 8.2, 0.96], [5.67, 5.92, 7.89]], "P": [[1.45, 7.38, 6.31], [6.05, 8.93, 3.5], [3.89, 0.75, 6.78], [9.4, 5.79, 9.43], [1.04, 9.26, 0.65], [8.14, 8.38, 8.8], [8.53, 3.48, 0.59], [9.5, 9.11, 4.45], [5.26, 0.32, 10.31], [7.33, 0.55, 6.19], [9.82, 2.94, 3.96], [4.74, 4.29, 5.94], [10.43, 0.4, 8.13], [0.63, 3.08, 6.28], [2.38, 9.28, 3.66], [7.72, 6.08, 4.74], [5.03, 3.09, 10.33], [3.98, 1.85, 2.83], [1.22, 2.15, 0.23], [4.91, 8.43, 7.31], [3.05, 5.61, 3.0]]}}, "density": {"method": "The volume that VASP's r²SCAN gave after the learned potential's quench.", "known_error": "Against 31 measured amorphous metals it was 3% high on average, and its root-mean-square error in a change was 9%.", "g_per_cm3": 7.13}}